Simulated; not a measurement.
{"formula": "Sr2CeTaO6", "space_group": "P2_1/c", "property": "refractive index and optical absorption", "method": {"name": "r²SCAN+U by independent particles, moved to HSE06's gap, without excitons, local fields, phonons or spin–orbit coupling", "program": "dft", "known_error": "We have no test on magnets, and in our tests on 54 other crystals with direct gaps over 1.2 eV, it missed the refractive index measured below the gap by 3% on average."}, "notes": ["Spin–orbit coupling, which is left out, splits a partly filled f shell, and may change the gap and this spectrum markedly.", "The onsets share the error of HSE06's gap. We have no test on such magnets, and in our tests on 44 magnetic insulators of 3d metals HSE06 missed the measured gap by 0.7 eV on average.", "The remaining notes are on the crystal's structure and ground state.", "In our tests on UO₂, CeO₂ and CeF₃, the gap in r²SCAN+U was about 1 to 3 eV too narrow (against the measured gaps in Chen and Kaltsoyannis, J. Phys. Chem. C 126, 11426, 2022; Lukens et al., Chemical Science, 2023; and Itoh et al., Journal of Luminescence, 2009).", "r²SCAN+U can choose the wrong magnetic order, or give one to a crystal that really has none."], "caution": "Some of these results are doubtful; see the notes after them.", "structure": {"cell": {"a": 5.877, "b": 6.034, "c": 10.221, "beta": 124.8}, "sites": [["Sr", "4e", 0.2604, 0.0452, 0.7482], ["Ce", "2a", 0, 0, 0], ["Ta", "2d", 0.5, 0, 0.5], ["O", "4e", 0.1766, 0.0375, 0.2731], ["O", "4e", 0.2732, 0.6852, 0.047], ["O", "4e", 0.3764, 0.2278, 0.0568]], "relaxed_in": "r²SCAN+U (U = 1 eV on Ce)", "starting_structure": "a calculated one from the Alexandria database"}, "values": {"refractive_index_at_long_wavelengths": 1.95, "electronic_permittivity": 3.79, "refractive_index_at_589_nm": 1.98, "refractive_index_at_589_nm_by_polarisation": {"nearly perpendicular to the ab plane": 1.98, "along b": 1.99, "at 3° from a": 1.99}, "birefringence_at_long_wavelengths": 0.011, "birefringence_at_589_nm": 0.011, "abbe_number": 36, "onset_of_direct_absorption_at_1_per_μm_eV": 4.45, "onset_above_band_gap_eV": 1.68, "onset_of_direct_absorption_at_10_per_μm_eV": 6.41, "direct_absorption_at_589_nm_per_μm": 0, "efficiency_of_an_ideal_solar_cell_0.5_μm_thick_by_direct_absorption_percent": 2.2}, "ground_state": {"method": "r²SCAN+U", "program": "dft", "energy_above_hull_meV_per_atom": 0, "magnetic_order": "ferromagnetic", "kind_of_order_is_decided_in_this_method": false}, "notes_on_the_results": {"notes": ["Every transition is moved up by 1.53 eV, which makes the least direct gap 2.77 eV, as in HSE06. That is also its band gap.", "The transition across r²SCAN+U's least direct gap, at Γ, is weak: its Kane energy 2|p|²/m is 0.01 eV, as a mean over polarisations. That is summed over the 2 transitions within about 0.03 eV of the lowest. No transition at that point up to 3.0 eV higher has a mean Kane energy of 1 eV.", "Direct absorption that is under 1 per μm, but can still matter in a thick piece, begins at the least direct gap of 2.77 eV.", "Some polarisation reaches 1 per μm at 4.02 eV, but from 4.18 to 4.44 eV none does, and only at 4.50 eV do they all. The first polarisation lies at 50° from c and the last along b, 90° apart. In between, the strongest absorption falls back to 0.12 per μm, at 4.38 eV.", "Up to 10 eV, the mean ε₂, smoothed by 0.1 eV, has peaks of 0.22 at 4.9 eV and 6.7 at 7.3 eV.", "Sunlight (AM1.5G) offers 3.4 mA/cm² above the band gap of 2.77 eV, of which a film 500 nm thick on a mirror, with no reflection at its front, absorbs 1.0. With only the radiative loss of a perfect absorber with that gap, a film's efficiency would be 2.2%. That is as uncertain as the absorption near the edge.", "The shift exceeds the gap that it corrects, so the strength of the absorption near the edge is uncertain. Where that absorption is strong, the index is uncertain too, even at long wavelengths. In a magnet one shift for all transitions is crude, and those within an ion's own shell, which colour many such crystals, are missing. r²SCAN+U misplaces the f levels of Ce, so the transitions from or to them are unreliable.", "A weaker band lies below the main absorption, and the onset at 1 per μm may be either's.", "The remaining notes are on the crystal's structure and ground state.", "The magnetic order is undecided, since the lowest states are too close to rank with confidence.", "The gap depends on the order: in r²SCAN+U and on the same k-points, another state, with opposed spins and no net moment, has a gap that is 0.05 eV wider."]}, "run_times": {"this_property": ["HSE06 single point with band energies (20 atoms, 24 k-points, bands at 5 k-points, spin-polarised): 9.0 min on 16 vCPUs (Intel Xeon).", "r²SCAN+U single point with independent-particle optics, 2 runs (20 atoms, 144 k-points, spin-polarised): 2.1 min (1 k-point for the optics, 81 empty bands) and 13 min (117 empty bands, k·p interpolation between the k-points) on 16 vCPUs.", "Together these used 6.4 vCPU-hours."]}}